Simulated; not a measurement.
{"formula": "Sc2AgIn5", "space_group": "Pbam", "property": "optical response and colour of a metal", "method": {"name": "r²SCAN", "program": "dft", "known_error": "In our tests on 21 metals, its reflectance near 633 nm missed the measured one by 4 percentage points in the median, but by 19 to 28 in copper, TiN and AuAl₂, and in an earlier test by 38 in VN."}, "notes": ["The spectrum is that of independent particles, without local fields or spin–orbit coupling. The free electrons' damping isn't calculated, but taken as 0.1 eV. The transitions between bands are smeared by 0.1 eV, and their lifetimes, which would smooth peaks and dips, are left out.", "A reflectance is a flat surface's at normal incidence, and the colour is that of its mirror reflection in daylight. They and ε are means over polarisations. The film is free-standing and has that mean ε, and the sunlight is AM1.5G. The sphere is far smaller than the wavelength, and a value for a range is a mean over photon energy.", "The lowest plasmon is taken as the first energy at which ε₁ rises through zero with an ε₂ under 2, or under 5 if that zero is sharp. The strongest peak of energy loss can lie far higher. Over 8 eV ε₁ often grazes zero, so the plasmon can be many eV wide, and another zero could have counted. Its energy hasn't been tested against measurement."], "values": {"unscreened_plasma_energy_of_free_electrons_eV": 4.28, "least_unscreened_plasma_energy_over_polarisations_eV": 4.16, "polarisation_of_plasmon_and_onset": "none, as they are those of the mean ε", "lowest_plasmon_eV": 12.15, "interband_onset_eV": null, "reflectance_percent": {"450 nm": 57, "550 nm": 67, "633 nm": 69, "650 nm": 69}, "permittivity_at_633_nm": {"ε1": -14, "ε2": 31}, "interband_ε2": {"0.5 eV": 54, "0.75 eV": 36, "1 eV": 36, "1.25 eV": 40, "1.5 eV": 42, "2 eV": 29, "3 eV": 13, "5 eV": 7.4}, "plasmonic_quality_−ε1/ε2_at_633_nm": 0.44, "colour_CIELAB": {"L*": 85, "a*": -1, "b*": 8, "C*": 8}, "sunlight_absorbed_by_an_opaque_piece_percent": 36, "daylight_through_a_10_nm_film_percent": 18, "width_of_hyperbolic_range_eV": 0.0, "absorption_of_a_small_sphere_in_water_um2_per_um3": {"400 to 700 nm": 15, "700 to 1350 nm": 3.4}, "mean_interband_ε2_from_800_to_2500_nm": 39}, "structure": {"cell": {"a": 6.237, "b": 12.461, "c": 4.456}, "sites": [["Sc", "4g", 0.2273, 0.3689, 0], ["Ag", "2b", 0, 0, 0.5], ["In", "2d", 0, 0.5, 0.5], ["In", "4g", 0.2238, 0.115, 0], ["In", "4h", 0.0157, 0.7575, 0.5]], "relaxed_in": "r²SCAN", "starting_structure": "a guess, made by putting other elements into another crystal's structure, and relaxing or resizing it with learned potentials"}, "ground_state": {"method": "r²SCAN", "program": "dft", "energy_above_hull_meV_per_atom": 0, "magnetic_order": "none"}, "notes_on_the_results": {"notes": ["The free electrons' plasma energy is 4.28 eV (4.2 along a, 4.2 along b and 4.5 along c). The mean ε₁ first rises through zero at 0.89 eV, but with an ε₂ of 37 that is too damped to count as a plasmon. The lowest zero that is sharp, or has little loss, is the plasmon at 12.15 eV.", "The mean ε₂ of the transitions between bands is already over 1 at 0.3 eV, the lowest energy that is looked at, so no onset is given. A clear window, in which it stays under 1 just above the plasmon, is looked for only where the plasmon lies under 5 eV.", "The absorption of a small sphere of it in water has no strong, clear peak between 0.5 and 5 eV, but rises to 60 μm² per μm³ by 5 eV. The sphere's plasmon needs ε₁ near −3.5 and a small ε₂.", "From 1.44 eV to 1.70 eV, ε₁ is negative for one polarisation and positive for another, and that is the widest of several such stretches. But to count as hyperbolic it has to be larger in size than ε₂ in both, and no such range is 0.05 eV wide. Within that stretch it comes nearest at 1.52 eV, where ε is −0.23 + 43i along a, −3.5 + 43i along b and 3.6 + 41i along c."]}, "run_times": {"this_property": ["r²SCAN single point with independent-particle optics (16 atoms, 180 k-points, 90-point k-mesh for the optics, 227 bands, k·p interpolation between the k-points): 62 s on 16 vCPUs (AMD EPYC)."]}}